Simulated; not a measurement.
{"formula": "C15H15N5O3Zn", "space_group": "P-1", "property": "spin–orbit splittings at the band edges", "method": {"name": "r²SCAN with spin–orbit coupling", "program": "dft", "known_error": "In our tests on 11 semiconductors with no atom heavier than tellurium, r²SCAN's split-off energies were typically 5% under the measured ones (in Carrier and Wei, arXiv:cond-mat/0403409), while its gaps are usually too narrow, and its spin splittings have had only one test against measurement (Sakano et al., arXiv:1205.3005)."}, "notes": ["The bands, and so the gap, were made self-consistent with spin–orbit coupling, with no atom moved.", "The crystal has an inversion, which with time reversal keeps every level twofold, so no band's spins are split.", "Coordinates of k are in the reciprocal axes of the conventional cell.", "The remaining notes are on the crystal's structure and ground state.", "In a crystal of molecules, the gap in r²SCAN+rVV10 was typically 35 to 45% narrower than by G₀W₀ in our tests."], "values": {"r²SCAN_gap_without_the_coupling_eV": 2.68, "r²SCAN_gap_with_the_coupling_eV": 2.68, "valence_top_at": "zone-boundary point k = (0.5, 0, 0.5)", "conduction_bottom_at": "zone-boundary point k = (0, 0.5, −0.5)", "valence_spin_splitting_meV": 0, "valence_spin_splitting_coefficient_α_eV_Å": 0, "conduction_spin_splitting_meV": 0, "conduction_spin_splitting_coefficient_α_eV_Å": 0}, "structure": {"cell": {"a": 8.446, "b": 9.469, "c": 10.879, "alpha": 89.3, "beta": 63.16, "gamma": 82.52}, "sites": [["Zn", "2i", 0.2051, 0.1863, 0.1443], ["C", "2i", 0.0177, 0.9395, 0.1786], ["C", "2i", 0.0446, 0.4804, 0.1336], ["C", "2i", 0.1718, 0.6455, 0.7702], ["C", "2i", 0.1742, 0.9143, 0.0343], ["C", "2i", 0.1675, 0.1595, 0.43], ["C", "2i", 0.2484, 0.5067, 0.7594], ["C", "2i", 0.2829, 0.6437, 0.3308], ["C", "2i", 0.3003, 0.7537, 0.4073], ["C", "2i", 0.3734, 0.0494, 0.8664], ["C", "2i", 0.3808, 0.2641, 0.4362], ["C", "2i", 0.3921, 0.2706, 0.3069], ["C", "2i", 0.3822, 0.6295, 0.1893], ["C", "2i", 0.4174, 0.8487, 0.3375], ["C", "2i", 0.4829, 0.1595, 0.8074], ["C", "2i", 0.4983, 0.273, 0.8862], ["O", "2i", -0.0059, 0.955, 0.7475], ["O", "2i", 0.0914, 0.15, 0.7846], ["O", "2i", 0.4122, 0.2895, 0.0189], ["N", "2i", 0.0116, 0.3478, 0.1627], ["N", "2i", 0.1086, 0.4293, 0.8213], ["N", "2i", 0.2379, 0.1935, 0.5122], ["N", "2i", 0.2579, 0.2044, 0.3043], ["N", "2i", 0.2734, 0.0348, -0.0043], ["H", "2i", 0.0534, 0.1034, 0.4623], ["H", "2i", 0.1132, 0.3202, 0.8256], ["H", "2i", 0.1237, 0.8894, 0.9615], ["H", "2i", 0.1759, 0.5121, 0.0795], ["H", "2i", 0.1897, 0.1694, 0.6158], ["H", "2i", 0.2337, 0.7403, 0.7343], ["H", "2i", 0.1926, 0.5669, 0.3838], ["H", "2i", 0.2612, 0.8184, 0.0363], ["H", "2i", 0.2231, 0.7644, 0.5185], ["H", "2i", 0.3862, 0.4577, 0.7154], ["H", "2i", 0.3786, 0.9706, 0.7915], ["H", "2i", 0.3764, 0.5402, 0.1306], ["H", "2i", 0.4339, 0.9344, 0.3944], ["H", "2i", 0.4593, 0.303, 0.4804], ["H", "2i", 0.4839, 0.3176, 0.2162]], "relaxed_in": "r²SCAN+rVV10", "starting_structure": "a measured one from the Crystallography Open Database"}, "ground_state": {"method": "r²SCAN+rVV10", "program": "dft", "energy_above_hull_meV_per_atom": 181, "magnetic_order": "none"}, "notes_on_the_results": {"notes": ["Without the coupling, neither edge is a threefold level that lies clear of the other bands, so no split-off energy is given.", "The remaining notes are on the crystal's structure and ground state.", "Its volume ends 7% smaller than in the measured structure from which it began. The calculation leaves out thermal and zero-point expansion."]}, "run_times": {"this_property": ["r²SCAN single point, 2 runs (78 atoms): 17 s (60 k-points) and 21 s (18 k-points) on 16 vCPUs.", "r²SCAN single point with band energies, 3 runs (78 atoms, 18 k-points): from 13 s (bands at 29 k-points) to 27 s (bands at 70 k-points) on 16 vCPUs (AMD EPYC), summing to 55 s.", "r²SCAN+SOC single point with band energies (78 atoms, 18 k-points, with a search for the band edges over many further k-points): 30 s on 16 vCPUs (AMD EPYC).", "Together these used 33 vCPU-minutes."]}}